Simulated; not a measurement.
{"formula": "Hf6WBi2", "space_group": "P-62m", "property": "orbital make-up of the electronic states", "method": {"name": "r²SCAN, with Löwdin's projections of the states", "program": "our DFT code", "known_error": "In our tests on 61 crystals, our DFT code and VASP agreed within 0.05 eV on a centre and 1 point on a share nine times in ten, but another choice of orbitals often changes a share by 10 to 60% of itself, and typically moves a centre by 0.1 eV, or by 0.3 for an early metal's d and 0.7 for a metal's p."}, "notes": ["Our DFT code projects the states on free atoms' orbitals, made orthogonal by Löwdin's method, and our own script averages over energy, so counts and shares are approximate.", "A shell's centre is the mean energy of the middle 80% of its filled states, over all its element's atoms, and its marks are the means around their 10% and 90% points. Its count includes its share of the bonds, so a formally empty shell has one too.", "Energies are from the Fermi level, and states are counted down to −17 eV. A shell may have gaps between its marks, so its centre is a mean and needn't be a level. Weight in a distant band can pull a mark far out, and the centre too.", "Densities of states are of both spins, and are converged to about 5%, except beside narrow peaks and in dips. Those at the Fermi level are averaged over about 0.1 eV, so beside a steep edge they take in its tail.", "The rest of the states lies in shells that aren't named, such as most elements' outer s, or in no orbital, as between the atoms. Most metals' empty p shells aren't projected on, so their neighbours' counts and shares take in part of that weight.", "These states are calculated without spin–orbit coupling, which would split Bi 6p, Hf 5d and W 5d."], "structure": {"cell": {"a": 7.923, "c": 3.703}, "sites": [["Hf", "3f", 0.3804, 0, 0], ["Hf", "3g", 0.7517, 0, 0.5], ["W", "1a", 0, 0, 0], ["Bi", "2d", "1/3", "2/3", 0.5]], "relaxed_in": "r²SCAN", "starting_structure": "a calculated one from the Open Quantum Materials Database"}, "values": {"filled_shells": {"Hf 5d": {"electrons_per_atom": 3.1, "centre_eV": -1.96, "lower_mark_eV": -4.8, "upper_mark_eV": -0.3}, "W 5d": {"electrons_per_atom": 5.1, "centre_eV": -2.25, "lower_mark_eV": -3.4, "upper_mark_eV": -0.8}, "Bi 6s": {"electrons_per_atom": 1.5, "centre_eV": -12.01, "lower_mark_eV": -12.7, "upper_mark_eV": -9.2}, "Bi 6p": {"electrons_per_atom": 3.6, "centre_eV": -3.79, "lower_mark_eV": -5.7, "upper_mark_eV": -1.5}}, "states_at_the_fermi_level_per_eV_per_atom": 0.57, "mean_states_per_eV_per_atom_in_ranges_from_the_fermi_level": {"−1.5 to 0 eV": 0.82, "−0.3 to 0 eV": 0.91, "0 to 0.3 eV": 0.59, "0 to 1.5 eV": 0.71}, "shares_at_the_fermi_level_percent": {"Hf 5d": 78, "W 5d": 10, "Bi 6p": 3, "the rest": 9}, "states_at_the_fermi_level_per_eV_per_atom_of_its_element": {"Hf 5d": 0.67, "W 5d": 0.51, "Bi 6s": 0.004, "Bi 6p": 0.074}}, "ground_state": {"method": "r²SCAN", "program": "our DFT code", "energy_above_hull_meV_per_atom": 64, "magnetic_order": "none"}, "notes_on_the_results": {"notes": ["Within 1.5 eV of the Fermi level the density of states, per eV and atom and averaged over about 0.1 eV, is highest (1.14) at −1.15 eV. It stays above half of that from −1.58 to −0.43 eV, which reaches beyond those 1.5 eV. Within 1.5 eV of the Fermi level it is lowest (0.53) at +0.05 eV."]}, "run_times": {"this_property": ["Our DFT code, r²SCAN single point with density of states (9 atoms, 250 k-points, 1,800-point k-mesh for the density of states): 66 s on 16 vCPUs (Intel Xeon)."]}}